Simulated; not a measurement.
{"material": "Cu(001) on HfO₂(001) (tetragonal zirconia structure)", "family": "metal films on oxides and halides", "design": {"metal": "Cu(001)", "substrate": "t-HfO2(001)"}, "interface": "Cu(001) on HfO₂(001) (tetragonal zirconia structure)", "metal_structure": "fcc", "model": "A clean film on a clean face, at 0 K. It is strained to a common cell with at least six of its atoms to a layer, and never to a smaller one or a multiple of that, even where the two lattices match, so it usually meets the face at many different sites. The work of adhesion is the work to part them, or twice the metal's surface energy if that is less. The contact angle follows from it by the Young–Dupré equation.", "method": "r²SCAN+rVV10 with PAW at 450 eV, in the DFT code. The learned potential PET-MAD searched for the face's reconstruction and the film's placing, and DFT relaxed the lowest that it found, with the ceramic's lower half held and the film's outer layers rigid. There is no dipole correction. Each material's crystal and surface energy, and an insulator's band edges, were calculated once beforehand, and aren't among this design's timed runs.", "check_against_measurements": {"summary": "The work of adhesion was compared with published wetting, mostly read at second hand (Harding 1970, Ogino 1973, Li 1992, Gladkikh 2015, and others). Nearly all is of liquid drops, whose works were divided by 0.78, the median ratio of the liquids' measured tensions to the calculated surface energies. On 46 pairs, changes were 0.73 J/m² off, against 0.84 for predicting none, but changes of substrate alone were no better than predicting none, and Fe, Co and Ni on silica came out about 1 J/m² too low. So the least change is supported only for a change of metal. A single contact angle, fitted to all pairs, does better, at 0.60. Pairs that reacted in the laboratory were left out, though some are allowed here, such as Ti on MgO. The angle was not scored, and the height and the barrier are unchecked. Three pairs that were found later, on Y₂O₃ and BaTiO₃, were missed by 0.4 to 0.6 J/m², and leave those figures nearly as they are. Only 16 of the listed crystals were compared, so the rest are unchecked, as are films of Sb, Bi and compounds.", "properties": {"work of adhesion": {"bar": "missed, with an error in a change of 0.73 J/m² where at most 0.45 was allowed, and 73% of signs right where 80% were needed", "least_change_taken_as_resolved": "0.8 J/m²"}}, "failed": {"a work of adhesion's change between two substrates": "an error in a change of 0.68 J/m², against a bar of 0.45 and 0.60 for predicting no change"}}, "work_of_adhesion_J_per_m2": 0.99, "work_to_part_J_per_m2": 0.99, "work_to_part_before_sides_relax_J_per_m2": 1.15, "work_to_part_by_PET_MAD_J_per_m2": 0.74, "given_back_as_sides_relax_J_per_m2": {"film": 0.03, "ceramic": 0.13}, "contact_angle_degrees": 121, "metal_surface_energy_J_per_m2": 2.02, "ceramic_surface_energy_mean_of_both_faces_J_per_m2": 1.74, "first_layer_above_highest_ceramic_atom_angstrom": 1.82, "first_layer_to_nearest_ceramic_atom": {"Cu–O": {"least_angstrom": 1.97, "mean_angstrom": 2.36, "film_atoms": 10, "film_atoms_near_the_least": 6, "near_means_within_angstrom": 0.35}, "Cu–Hf": {"least_angstrom": 2.9, "mean_angstrom": 3.16, "film_atoms": 10, "film_atoms_near_the_least": 6, "near_means_within_angstrom": 0.35}}, "in_the_top_angstrom_of_a_cell_of_the_bare_face": "1 O and 1 Hf", "area_angstrom2": 63.7, "film_principal_strains": [0.0022, 0.0022], "angle_as_laid_between_film_shortest_in_plane_bond_and_face_shortest_repeat_degrees": 8.1, "k_mesh": [3, 3, 1], "electron_barrier_with_HSE06_edges_eV": 1.71, "ceramic_HSE06_gap_on_its_mesh_eV": 6.36, "barrier_range_over_the_middle_atoms_eV": 0.27, "barrier_definition": "The bulk's HSE06 conduction edge, lined up on the electrostatic potential at the slab's middle atoms, less the slab's r²SCAN+rVV10 Fermi level. The range is the span of those atoms' line-ups. That span is between single sites of a thin, relaxed slab, and isn't the mean's error. In 173 test designs the innermost atoms alone moved the mean by at most about 0.25 eV.", "bulk_HSE06_and_r2SCAN_edges_seconds_on_16_CPUs": 11, "structure_relaxed_by_PET_MAD": {"cell_angstrom": [[3.569, 7.137, 0.0], [-7.137, 3.569, 0.0], [0.0, 0.0, 28.066]], "elements": ["O", "O", "O", "O", "O", "Hf", "Hf", "Hf", "Hf", "Hf", "O", "O", "O", "O", "O", "O", "O", "O", "O", "O", "Hf", "Hf", "Hf", "Hf", "Hf", "O", "O", "O", "O", "O", "O", "O", "O", "O", "O", "Hf", "Hf", "Hf", "Hf", "Hf", "O", "O", "O", "O", "O", "O", "O", "O", "O", "O", "Hf", "Hf", "Hf", "Hf", "Hf", "O", "O", "O", "O", "O", "Cu", "Cu", "Cu", "Cu", "Cu", "Cu", "Cu", "Cu", "Cu", "Cu", "Cu", "Cu", "Cu", "Cu", "Cu", "Cu", "Cu", "Cu", "Cu", "Cu", "Cu", "Cu", "Cu", "Cu", "Cu", "Cu", "Cu", "Cu", "Cu", "Cu", "Cu", "Cu", "Cu", "Cu", "Cu", "Cu", "Cu", "Cu", "Cu", "Cu"], "positions_angstrom": [[-1.844, 3.571, 5.5], [-1.844, 7.14, 5.5], [-5.413, 3.571, 5.5], [1.724, 3.571, 5.5], [1.724, 7.14, 5.5], [-3.631, 3.571, 6.44], [-3.631, 7.139, 6.44], [3.506, 7.139, 6.44], [-0.062, 3.571, 6.44], [-0.062, 7.139, 6.44], [-3.628, 5.355, 7.374], [-3.628, 8.924, 7.374], [-0.059, 1.786, 7.374], [-0.059, 5.355, 7.374], [-0.059, 8.924, 7.374], [-1.828, 3.57, 8.092], [-1.828, 7.139, 8.092], [-5.396, 3.57, 8.092], [1.741, 3.57, 8.092], [1.741, 7.139, 8.092], [-1.78, 5.355, 9.068], [-1.78, 8.923, 9.068], [-5.349, 5.355, 9.068], [1.788, 5.355, 9.068], [-1.78, 1.786, 9.068], [-3.569, 5.353, 10.091], [-3.569, 8.922, 10.091], [-0.0, 1.784, 10.091], [-0.0, 5.353, 10.091], [-3.569, 1.784, 10.091], [-1.792, 3.569, 10.723], [-1.8, 7.139, 10.753], [-5.356, 3.568, 10.714], [1.773, 3.57, 10.71], [1.771, 7.134, 10.756], [-3.56, 3.566, 11.664], [-3.587, 7.136, 11.678], [-7.12, 3.578, 11.66], [0.003, 3.575, 11.665], [-0.005, 7.14, 11.689], [-3.778, 5.345, 12.666], [-3.759, 8.93, 12.702], [-0.21, 1.79, 12.675], [-0.188, 5.354, 12.706], [-0.209, 8.924, 12.701], [-2.013, 3.578, 13.42], [-1.997, 7.119, 13.474], [-5.611, 3.567, 13.391], [1.601, 3.577, 13.363], [1.509, 7.155, 13.497], [-1.863, 5.334, 14.356], [-1.911, 8.933, 14.302], [-5.464, 5.358, 14.248], [1.681, 5.344, 14.301], [-1.925, 1.814, 14.35], [-3.712, 5.321, 15.232], [-3.698, 8.932, 15.32], [-0.105, 1.854, 15.23], [-0.07, 5.092, 15.293], [-0.177, 9.188, 15.29], [-0.653, 12.302, 17.148], [-0.989, 9.76, 17.141], [-1.397, 7.272, 17.287], [1.822, 11.949, 17.341], [-3.175, 12.685, 17.149], [-3.516, 10.171, 17.117], [-3.882, 7.682, 17.115], [1.486, 9.473, 17.338], [-6.002, 10.584, 17.29], [-2.838, 15.228, 17.144], [0.711, 13.419, 18.982], [0.37, 10.9, 19.002], [0.033, 8.396, 19.02], [-0.294, 5.89, 19.02], [-1.75, 13.749, 18.896], [-2.079, 11.242, 18.896], [-2.456, 8.78, 18.953], [-4.2, 14.09, 19.002], [-4.541, 11.573, 18.982], [-4.941, 9.074, 18.952], [-0.666, 12.319, 20.786], [-1.023, 9.821, 20.786], [-1.38, 7.323, 20.786], [1.832, 11.962, 20.786], [-3.165, 12.676, 20.786], [-3.521, 10.178, 20.786], [-3.878, 7.68, 20.786], [1.475, 9.464, 20.786], [-6.019, 10.534, 20.786], [-2.808, 15.174, 20.786], [0.761, 13.389, 22.566], [0.404, 10.891, 22.566], [0.047, 8.393, 22.566], [-0.31, 5.895, 22.566], [-1.737, 13.746, 22.566], [-2.094, 11.248, 22.566], [-2.451, 8.75, 22.566], [-4.235, 14.103, 22.566], [-4.592, 11.605, 22.566], [-4.949, 9.107, 22.566]]}, "structure_relaxed_by_DFT": {"cell_angstrom": [[3.569, 7.137, 0.0], [-7.137, 3.569, 0.0], [0.0, 0.0, 28.066]], "elements": ["O", "O", "O", "O", "O", "Hf", "Hf", "Hf", "Hf", "Hf", "O", "O", "O", "O", "O", "O", "O", "O", "O", "O", "Hf", "Hf", "Hf", "Hf", "Hf", "O", "O", "O", "O", "O", "O", "O", "O", "O", "O", "Hf", "Hf", "Hf", "Hf", "Hf", "O", "O", "O", "O", "O", "O", "O", "O", "O", "O", "Hf", "Hf", "Hf", "Hf", "Hf", "O", "O", "O", "O", "O", "Cu", "Cu", "Cu", "Cu", "Cu", "Cu", "Cu", "Cu", "Cu", "Cu", "Cu", "Cu", "Cu", "Cu", "Cu", "Cu", "Cu", "Cu", "Cu", "Cu", "Cu", "Cu", "Cu", "Cu", "Cu", "Cu", "Cu", "Cu", "Cu", "Cu", "Cu", "Cu", "Cu", "Cu", "Cu", "Cu", "Cu", "Cu", "Cu", "Cu"], "positions_angstrom": [[-1.844, 3.571, 5.5], [-1.844, 7.14, 5.5], [-5.413, 3.571, 5.5], [1.724, 3.571, 5.5], [1.724, 7.14, 5.5], [-3.631, 3.571, 6.44], [-3.631, 7.139, 6.44], [3.506, 7.139, 6.44], [-0.062, 3.571, 6.44], [-0.062, 7.139, 6.44], [-3.628, 5.355, 7.374], [-3.628, 8.924, 7.374], [-0.059, 1.786, 7.374], [-0.059, 5.355, 7.374], [-0.059, 8.924, 7.374], [-1.828, 3.57, 8.092], [-1.828, 7.139, 8.092], [-5.396, 3.57, 8.092], [1.741, 3.57, 8.092], [1.741, 7.139, 8.092], [-1.78, 5.355, 9.068], [-1.78, 8.923, 9.068], [-5.349, 5.355, 9.068], [1.788, 5.355, 9.068], [-1.78, 1.786, 9.068], [-3.569, 5.353, 10.091], [-3.569, 8.922, 10.091], [0.0, 1.784, 10.091], [0.0, 5.353, 10.091], [-3.569, 1.784, 10.091], [-1.788, 3.568, 10.71], [-1.795, 7.138, 10.726], [-5.349, 3.564, 10.693], [1.776, 3.573, 10.687], [1.777, 7.137, 10.725], [-3.557, 3.556, 11.702], [-3.588, 7.131, 11.703], [-7.111, 3.576, 11.685], [0.006, 3.585, 11.694], [0.0, 7.143, 11.705], [-3.709, 5.338, 12.641], [-3.679, 8.928, 12.68], [-0.077, 1.796, 12.636], [-0.084, 5.364, 12.685], [-0.142, 8.915, 12.687], [-1.921, 3.569, 13.398], [-1.915, 7.103, 13.427], [-5.535, 3.552, 13.354], [1.711, 3.588, 13.33], [1.616, 7.176, 13.439], [-1.862, 5.334, 14.386], [-1.914, 8.909, 14.306], [-5.463, 5.356, 14.224], [1.685, 5.366, 14.299], [-1.935, 1.808, 14.394], [-3.715, 5.288, 15.175], [-3.688, 8.924, 15.292], [-0.08, 1.859, 15.168], [-0.04, 5.049, 15.237], [-0.191, 9.229, 15.246], [-0.661, 12.306, 17.078], [-1.008, 9.781, 17.071], [-1.4, 7.256, 17.146], [1.812, 11.948, 17.239], [-3.172, 12.688, 17.077], [-3.529, 10.191, 17.027], [-3.872, 7.664, 17.027], [1.492, 9.478, 17.237], [-5.999, 10.601, 17.148], [-2.824, 15.214, 17.067], [0.73, 13.419, 18.886], [0.38, 10.891, 18.907], [0.028, 8.387, 18.91], [-0.292, 5.901, 18.909], [-1.745, 13.758, 18.806], [-2.089, 11.237, 18.806], [-2.456, 8.772, 18.847], [-4.213, 14.103, 18.905], [-4.562, 11.576, 18.885], [-4.946, 9.086, 18.847], [-0.668, 12.319, 20.672], [-1.025, 9.821, 20.672], [-1.382, 7.323, 20.672], [1.83, 11.962, 20.672], [-3.166, 12.676, 20.672], [-3.523, 10.178, 20.672], [-3.88, 7.68, 20.672], [1.473, 9.464, 20.672], [-6.021, 10.535, 20.672], [-2.809, 15.174, 20.672], [0.759, 13.39, 22.453], [0.403, 10.892, 22.453], [0.046, 8.394, 22.453], [-0.311, 5.896, 22.453], [-1.739, 13.746, 22.453], [-2.095, 11.248, 22.453], [-2.452, 8.75, 22.453], [-4.237, 14.103, 22.453], [-4.594, 11.605, 22.453], [-4.95, 9.107, 22.453]]}, "run_times": ["search of a film's placings with PET-MAD (100 atoms): 110 s on 16 vCPUs (AMD EPYC).", "r²SCAN+rVV10 relaxation of a slab, 5 runs (40 to 100 atoms): 43 to 414 s each on 16 vCPUs (AMD EPYC, Intel Xeon).", "r²SCAN+rVV10 levels of a slab (100 atoms): 88 s on 16 vCPUs (Intel Xeon)."]}